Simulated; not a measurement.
{"formula": "Sr3PbH2", "space_group": "Cmcm", "property": "electric field gradients and quadrupole couplings", "method": {"name": "r²SCAN+rVV10", "program": "dft", "known_error": "In our tests on 74 crystals, 83 quadrupole couplings of various elements lay typically 10% from the measured ones, and within 25% four times in five, though small ones can be far off."}, "notes": ["The gradients are for atoms at rest. Vzz is the tensor's principal value of largest size. A coupling is the size of eQVzz/h, for the isotope's tabulated quadrupole moment Q (Stone, IAEA, INDC(NDS)-0833, 2021). A site's number counts its element's sites in the structure's order.", "Spin–orbit coupling is left out, which can move the gradients at and beside Pb. In our tests it moved some heavy elements' by next to nothing, and Bi's in Bi₂Se₃ by over half.", "We haven't compared a gradient at Pb with measurement, so the known error doesn't cover it.", "Our tests had no ²H.", "The remaining notes are on the crystal's structure and ground state.", "The ground state's two gaps alone don't show whether spin–orbit coupling has inverted the bands.", "Without spin–orbit coupling, the gap in r²SCAN+rVV10 of a compound of Pb, Bi or Po can be far wider than the real one, as it is in PbTe and Bi₂Te₃.", "With spin–orbit coupling a gap in r²SCAN+rVV10 is usually too narrow, unless the bands are inverted, so it needn't be nearer the real one than the gap without."], "values": {"sites": {"Sr1": {"Vzz_1e21_V_per_m2": 4.44, "asymmetry": 0.47, "isotope": "87Sr", "quadrupole_coupling_size_MHz": 32.8, "highest_NQR_line_MHz": 5.36}, "Sr2": {"Vzz_1e21_V_per_m2": 5.83, "asymmetry": 0.33, "isotope": "87Sr", "quadrupole_coupling_size_MHz": 43.0, "highest_NQR_line_MHz": 7.1}, "Pb": {"Vzz_1e21_V_per_m2": -18.3, "asymmetry": 0.07}, "H": {"Vzz_1e21_V_per_m2": -0.022, "asymmetry": 0.51, "Vzz_axis": "at 87° to its shortest bond (to Sr)", "isotope": "2H", "quadrupole_coupling_size_MHz": 0.0015, "highest_NQR_line_MHz": 0.0014}}}, "structure": {"cell": {"a": 9.504, "b": 12.29, "c": 5.551}, "sites": [["Sr", "4c", 0, 0.1097, 0.25], ["Sr", "8g", 0.2018, 0.3866, 0.25], ["Pb", "4c", 0, 0.6961, 0.25], ["H", "8e", 0.1524, 0, 0]], "relaxed_in": "r²SCAN+rVV10", "starting_structure": "a calculated one, made by putting other elements into a structure from the Materials Project or the Crystallography Open Database and relaxing it with the learned potential PET-OMat"}, "ground_state": {"method": "r²SCAN+rVV10", "program": "dft", "energy_above_hull_meV_per_atom": 0, "magnetic_order": "none"}, "run_times": {"this_property": ["r²SCAN+rVV10 single point with electric field gradients (12 atoms, 120 k-points): 25 s on 4 vCPUs (Intel Xeon)."]}}